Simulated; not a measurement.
{"formula": "AgAlGe2O6", "space_group": "C2/c", "property": "Seebeck coefficient against doping and temperature", "of": {"carriers": "electrons"}, "method": {"name": "Boltzmann equation at a constant relaxation time, on r²SCAN's bands with spin–orbit coupling", "program": "The DFT code and BoltzTraP2 26.3.1", "known_error": "In our only tests with gaps over 1 eV in r²SCAN, on three oxides and TiCoSb, whose gaps reach 2.2 eV, it fell short of all 14 measured coefficients, typically by a third."}, "notes": ["BoltzTraP2 interpolated the bands from 135 k-points that symmetry leaves distinct, and misses further points near the edges by about 1 meV.", "Each mass is that of one parabolic band with as many electrons and the same conductivity or Seebeck coefficient.", "The values without an axis are for grains of all orientations side by side. In so low a symmetry the axes are the conductivity's principal ones, which are found anew at each doping and temperature.", "While one sign of carrier conducts, the coefficient depends on how the relaxation time changes with energy, and not on its length. The second set of values has scattering in proportion to the density of states, which in doped crystals missed measurements by more, nearly always falling short, and sometimes had the wrong sign.", "The highest power factor is sought among the dopings of 10¹⁷ to 10²¹ per cm³ that give the coefficient the carriers' own sign, and leave the Fermi level within 0.5 eV of the gap.", "Doping only moves the Fermi level in the static crystal's bands, which is crude at 10²¹ per cm³. Phonon drag and polarons are left out, and whether the crystal can be so doped or so heated isn't calculated.", "The remaining notes are on the crystal's structure and ground state.", "r²SCAN puts Cu's and Ag's filled d levels too high, so such a compound's gap is typically 0.8 to 1.5 eV too narrow, and can close."], "caution": "Some of these results are doubtful; see the notes after them.", "structure": {"cell": {"a": 9.997, "b": 10.932, "c": 5.432, "beta": 112.04}, "sites": [["Ag", "4e", 0, 0.0978, 0.25], ["Al", "4e", 0, 0.7855, 0.25], ["Ge", "8f", 0.1907, 0.417, 0.1875], ["O", "8f", 0.0928, 0.2894, 0.045], ["O", "8f", 0.1233, 0.1125, 0.6932], ["O", "8f", 0.1537, 0.4577, 0.4688]], "relaxed_in": "r²SCAN", "starting_structure": "a calculated one from the Alexandria database"}, "values": {"net_doping_per_cm3": [1e+18, 1e+19, 1e+20, 1e+21], "seebeck_coefficient_microvolt_per_K": {"300 K": [-380, -191, -58, null], "600 K": [-470, -275, -108, null], "900 K": [-524, -327, -147, null]}, "seebeck_coefficient_with_scattering_by_density_of_states_microvolt_per_K": {"300 K": [-331, -150, -36, null], "600 K": [-421, -229, -73, null], "900 K": [-473, -278, -105, null]}, "seebeck_coefficient_by_axis_microvolt_per_K": {"best conducting": {"300 K": [-380, -191, -58, null], "600 K": [-470, -275, -108, null], "900 K": [-523, -327, -147, null]}, "second": {"300 K": [-380, -192, -58, null], "600 K": [-470, -276, -108, null], "900 K": [-524, -328, -148, null]}, "third": {"300 K": [-380, -191, -58, null], "600 K": [-470, -275, -107, null], "900 K": [-523, -327, -147, null]}}, "conductivity_over_relaxation_time_1e18_per_ohm_m_s": {"300 K": [0.067, 0.67, 6.4, null], "600 K": [0.065, 0.65, 6.3, null], "900 K": [0.064, 0.63, 6.1, null]}, "conductivity_over_relaxation_time_by_axis_1e18_per_ohm_m_s": {"best conducting": {"300 K": [0.075, 0.75, 7.1, null], "600 K": [0.073, 0.73, 7.0, null], "900 K": [0.071, 0.71, 6.9, null]}, "second": {"300 K": [0.064, 0.64, 6.1, null], "600 K": [0.062, 0.62, 6.0, null], "900 K": [0.061, 0.61, 5.9, null]}, "third": {"300 K": [0.062, 0.62, 5.9, null], "600 K": [0.061, 0.6, 5.8, null], "900 K": [0.059, 0.59, 5.7, null]}}, "fermi_level_above_the_conduction_band_bottom_eV": {"300 K": [-0.05, 0.02, 0.18, null], "600 K": [-0.15, -0.03, 0.17, null], "900 K": [-0.28, -0.09, 0.15, null]}, "conductivity_mass_in_electron_masses": {"300 K": [0.42, 0.42, 0.44, null], "600 K": [0.43, 0.43, 0.45, null], "900 K": [0.44, 0.44, 0.46, null]}, "seebeck_mass_in_electron_masses": {"300 K": [0.41, 0.41, 0.42, null], "600 K": [0.42, 0.42, 0.42, null], "900 K": [0.42, 0.42, 0.43, null]}, "highest_power_factor_over_relaxation_time_1e10_W_per_m_K2_s": {"300 K": 2.7, "600 K": 7.4, "900 K": 13}, "doping_at_that_power_factor_per_cm3": {"300 K": 2e+19, "600 K": 7e+19, "900 K": 1e+20}, "seebeck_coefficient_at_that_power_factor_microvolt_per_K": {"300 K": -132, "600 K": -133, "900 K": -135}, "gap_of_these_bands_eV": 1.94}, "ground_state": {"method": "r²SCAN", "program": "dft", "energy_above_hull_meV_per_atom": 75, "magnetic_order": "none"}, "notes_on_the_results": {"notes": ["The bands have a gap of 1.94 eV, against a gap of 1.97 eV without spin–orbit coupling.", "Within 0.3 eV of their bottom, the conduction bands have minima at Γ (one valley).", "A null Seebeck coefficient at one doping is where the Fermi level would lie over 0.5 eV beyond the gap, which wasn't calculated."]}, "run_times": {"this_property": ["r²SCAN+SOC single point with band energies, 3 runs (20 atoms, 36 k-points): from 38 s (bands at 42 k-points) to 1.7 min (bands at 51 k-points) on 16 vCPUs (Intel Xeon), summing to 3.2 min.", "BoltzTraP2, band interpolation and Boltzmann transport (20 atoms, 6 bands, 135 irreducible k-points): 4 s on 4 vCPUs (AMD EPYC).", "BoltzTraP2, band interpolation and search for valleys (20 atoms, 6 bands, 135 irreducible k-points): 3 s on 4 vCPUs (AMD EPYC).", "Together these used 51 vCPU-minutes."]}}